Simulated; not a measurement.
{"formula": "Hf4Ga2CN", "space_group": "P-3m1", "property": "relaxed structure and formation energy", "method": {"name": "r²SCAN", "program": "dft", "known_error": "On alloys and other crystals with few anions or none in our tests, it missed measured formation enthalpies by 0.05 eV per atom and volumes by 1.5% on average. Its competing phases and elements may have used any of our builds. Put on one zero, their energies agreed within 0.13 meV per atom in nine of ten, but about one magnetic run in fifty ended in another state."}, "notes": ["A learned potential took the relaxation's first steps, and DFT finished it. No distortion of lower symmetry was looked for, except any that an order of spins or orbitals brings, so the crystal may be unstable against one.", "The values with spin–orbit coupling rest on a further run, with no atom moved. All the others leave it out.", "The hull is built from a list of measured and predicted phases of these elements, in the same method. Most of those were relaxed by a learned potential and then loosely by DFT, which in a few left the potential's cell as it was.", "In our tests the cohesive energies of 22 transition metals missed by 0.4 eV per atom on average, and a compound carries its elements' errors in proportion.", "The states at the Fermi level are averaged over about 0.1 eV.", "A label such as Hf1 counts that element's sites, in the structure's order.", "Our list of phases has no other structure of this formula, so none was compared."], "structure": {"cell": {"a": 3.251, "c": 13.799}, "sites": [["Hf", "2d", "1/3", "2/3", 0.0908], ["Hf", "2d", "1/3", "2/3", 0.4105], ["Ga", "2d", "1/3", "2/3", 0.7482], ["C", "1a", 0, 0, 0], ["N", "1b", 0, 0, 0.5]], "relaxed_in": "r²SCAN", "before_relaxation": {"source": "a calculated one from the Open Quantum Materials Database", "space_group": "P-3m1", "cell": {"a": 3.256, "c": 13.888}, "sites": [["Hf", "2d", "1/3", "2/3", 0.0902], ["Hf", "2d", "1/3", "2/3", 0.4109], ["Ga", "2d", "1/3", "2/3", 0.7484], ["C", "1a", 0, 0, 0], ["N", "1b", 0, 0, 0.5]]}}, "values": {"formation_energy_eV_per_atom": -1.03, "energy_above_hull_meV_per_atom": 56, "cohesive_energy_eV_per_atom": 6.47, "band_gap_eV": 0.0, "states_at_fermi_level_per_eV_per_atom": 0.33, "unenhanced_sommerfeld_coefficient_mJ_per_K2_per_mol_of_atoms": 0.78, "density_g_per_cm3": 11.56, "volume_Å3_per_atom": 15.79, "magnetic_order": "none", "formation_energy_with_spin_orbit_eV_per_atom": -1.031, "band_gap_with_spin_orbit_eV": 0.0, "states_at_fermi_level_with_spin_orbit_per_eV_per_atom": 0.33, "dimensions_of_bonding": 3, "is_polar": false, "nearest_neighbours_Å": {"Hf–N": 2.25, "Hf–C": 2.26, "Hf–Ga": 2.88}, "neighbours": {"Hf1": "3 C at 2.26 Å, 3 Ga at 2.91 Å and 9 Hf (3 at 3.13 and 6 at 3.25 Å)", "Hf2": "3 N at 2.25 Å, 3 Ga at 2.88 Å and 9 Hf (3 at 3.10 and 6 at 3.25 Å)", "Ga": "6 Hf (3 at 2.88 and 3 at 2.91 Å) and 6 Ga at 3.25 Å [anticuboctahedron]", "C": "6 Hf at 2.26 Å [CHf₆ octahedron]", "N": "6 Hf at 2.25 Å [NHf₆ octahedron]"}, "lowest_mixture_of_other_formulas": [{"formula": "HfGa", "space_group": "I4_1/amd", "share_of_atoms": 0.5, "formation_energy_eV_per_atom": -0.604, "structure_is_by_analogy": true}, {"formula": "Hf2CN", "space_group": "I4_1/amd", "share_of_atoms": 0.5, "formation_energy_eV_per_atom": -1.568, "structure_is_from": "our own calculations"}], "energy_above_that_mixture_meV_per_atom": 56}, "notes_on_the_results": {"notes": ["Through its 3 C, Hf1 shares edges with 3 Hf, and corners with 9 Hf (Hf–C–Hf 92 to 180°). Through its 3 N, Hf2 shares edges with 3 Hf, and corners with 9 Hf (Hf–N–Hf 93 to 180°). That count leaves out Ga.", "The formation energy is relative to hcp Hf, α-Ga, graphite and N₂ molecules.", "The HfGa in the mixture lies 29 meV per atom below a measured form, which is in space group Pbcm (COD 1522450).", "No lower state came from starting with parallel spins."]}, "run_times": {"relaxation_and_ground_state": ["The learned potential PET-MAD, first guess at the structure, which DFT may not use (8 atoms): 16 s on 4 vCPUs (AMD EPYC).", "r²SCAN single point, 5 runs (8 atoms): from 11 s (98 k-points, spin-polarised) to 24 s (900 k-points) on 4 vCPUs (AMD EPYC), summing to 76 s.", "r²SCAN relaxation, 2 runs (8 atoms, 4 steps): 6 s (432 k-points) and 14 s (900 k-points) on 16 vCPUs (AMD EPYC).", "r²SCAN single point with band energies (8 atoms, 432 k-points, bands at 221 k-points): 10 s on 16 vCPUs (AMD EPYC).", "r²SCAN single point with density of states (8 atoms, 225 k-points, 1,800-point k-mesh for the density of states): 23 s on 4 vCPUs (AMD EPYC).", "r²SCAN+SOC single point with density of states (8 atoms, 225 k-points, 1,800-point k-mesh for the density of states): 23 s on 16 vCPUs (AMD EPYC).", "Together these used 22 vCPU-minutes."]}}